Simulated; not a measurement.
{"formula": "InGaP2", "space_group": "I-42d", "property": "spin–orbit splittings at the band edges", "method": {"name": "r²SCAN with spin–orbit coupling", "program": "dft", "known_error": "In our tests on 11 semiconductors with no atom heavier than tellurium, r²SCAN's split-off energies were typically 5% under the measured ones (in Carrier and Wei, arXiv:cond-mat/0403409), while its gaps are usually too narrow, and its spin splittings have had only one test against measurement (Sakano et al., arXiv:1205.3005)."}, "notes": ["The bands, and so the gap, were made self-consistent with spin–orbit coupling, with no atom moved.", "The remaining notes are on the crystal's structure and ground state.", "The gap in r²SCAN is typically 20 to 30% too narrow, by our tests."], "caution": "The crystal's structure or ground state is in some doubt; see the notes after the results.", "structure": {"cell": {"a": 5.691, "c": 11.277}, "sites": [["In", "4a", 0, 0, 0], ["Ga", "4b", 0, 0, 0.5], ["P", "8d", 0.2771, 0.25, 0.125]], "relaxed_in": "r²SCAN", "starting_structure": "a calculated one from the Alexandria database"}, "values": {"r²SCAN_gap_without_the_coupling_eV": 1.59, "r²SCAN_gap_with_the_coupling_eV": 1.57, "valence_top_at": "Γ", "conduction_bottom_at": "Γ", "valence_split_off_energy_eV": 0.09, "valence_spin_splitting_meV": 0, "valence_spin_splitting_coefficient_α_eV_Å": "under 0.05", "conduction_spin_splitting_meV": 0, "conduction_spin_splitting_coefficient_α_eV_Å": "under 0.05"}, "measured": ["Measured on Ga0.5In0.5P (alloy, F-43m): band gap 1.85 eV (direct).", "Measured on Ga0.5In0.5P (alloy, F-43m): band gap 1.9 eV (298 K, direct, random alloy (disordered Ga/In)).", "Measured on GaInP2 (phase not stated): band gap 1.8 eV."], "ground_state": {"method": "r²SCAN", "program": "dft", "energy_above_hull_meV_per_atom": 12, "magnetic_order": "none"}, "notes_on_the_results": {"notes": ["Without the coupling, the valence edge at Γ has three levels within 17 meV. With it, the second pair of levels there lies 10 meV lower than the first, and the third 97 meV lower. That fits one threefold level which the crystal field has split, with a split-off energy of 90 meV, though the levels' orbitals weren't examined.", "Without the coupling, the conduction edge isn't a threefold level that lies clear of the other bands, so it gets no split-off energy.", "Spins at the valence edge: the band's two branches lie within 1 meV of each other. Near Γ they have no splitting that is linear in k, or one with a coefficient under 0.05 eV Å.", "Spins at the conduction edge: the band's two branches lie within 1 meV of each other. Near Γ they have no splitting that is linear in k, or one with a coefficient under 0.05 eV Å.", "The remaining notes are on the crystal's structure and ground state.", "Learned potentials relaxed some other structures of this formula and put them higher, and DFT didn't calculate them, so one may still be lower."]}, "run_times": {"this_property": ["r²SCAN+SOC single point with band energies (8 atoms, 75 k-points, with a search for the band edges): 67 s on 16 vCPUs (AMD EPYC)."]}}